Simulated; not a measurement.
{"formula": "C6O3N6", "space_group": "P6_3/m", "property": "refractive index and optical absorption", "method": {"name": "r²SCAN+rVV10 by independent particles, moved to HSE06's gap, without excitons, local fields, phonons or spin–orbit coupling", "program": "dft", "known_error": "In our tests on three crystals of molecules or rare-gas atoms the refractive index was 6 to 9% too high, partly because their relaxed cells are denser than the measured ones."}, "notes": ["Local fields, which are strong in a molecule or a molecular ion, would lower the index most along its bonds, and can halve the birefringence, though they hardly changed a carbonate's.", "The onsets rest on HSE06's gap, which is too narrow in such crystals, and leave out excitons, which lower a real edge and so take back much of that error, or reverse it. In our two tests, that gap lay 0.3 and 0.4 eV above the measured edge of absorption.", "The remaining notes are on the crystal's structure and ground state.", "In a crystal of molecules, the gap in r²SCAN+rVV10 was typically 35 to 45% narrower than by G₀W₀ in our tests."], "values": {"refractive_index_at_long_wavelengths": 1.94, "electronic_permittivity": 3.77, "refractive_index_at_589_nm": 2.04, "refractive_index_at_589_nm_by_polarisation": {"across c": 2.28, "along c": 1.44}, "birefringence_at_long_wavelengths": 0.726, "birefringence_at_589_nm": 0.844, "abbe_number": 12, "onset_of_direct_absorption_at_1_per_μm_eV": 3.68, "onset_above_band_gap_eV": 0.13, "onset_of_direct_absorption_at_10_per_μm_eV": 4.08, "direct_absorption_at_589_nm_per_μm": 0, "efficiency_of_an_ideal_solar_cell_0.5_μm_thick_by_direct_absorption_percent": 0.6}, "structure": {"cell": {"a": 9.053, "c": 5.342}, "sites": [["C", "6h", 0.1486, 0.5279, 0.25], ["C", "6h", 0.2044, 0.7095, 0.25], ["O", "6h", -0.0017, 0.4148, 0.25], ["N", "6h", 0.0835, 0.7497, 0.25], ["N", "6h", 0.2156, 0.1968, 0.25]], "relaxed_in": "r²SCAN+rVV10", "starting_structure": "a measured one from the Crystallography Open Database"}, "ground_state": {"method": "r²SCAN+rVV10", "program": "dft", "energy_above_hull_meV_per_atom": 507, "magnetic_order": "none"}, "notes_on_the_results": {"notes": ["Every transition is moved up by 0.97 eV, which makes the least direct gap 3.56 eV, as in HSE06. That is also its band gap, to within 0.02 eV.", "The transition across r²SCAN+rVV10's least direct gap, at K, is forbidden or nearly so: its Kane energy 2|p|²/m is under 0.01 eV. The first transition at that point whose mean Kane energy is 1 eV or more lies 0.88 eV higher.", "Some polarisation reaches 1 per μm at 3.67 eV, and at 3.98 eV all of them do, a spread of 0.31 eV. By axis, it is first reached at 3.67 eV across c and 3.98 eV along c.", "Up to 11 eV, the mean ε₂, smoothed by 0.1 eV, has 5 peaks, of which the lowest in energy and the most prominent are 8.3 at 4.5 eV, 13 at 5.0 eV, 3.5 at 8.6 eV and 4.2 at 9.4 eV."]}, "run_times": {"this_property": ["HSE06 single point with band energies (30 atoms, 45 k-points, bands at 5 k-points): 23 s on 16 vCPUs (AMD EPYC).", "r²SCAN+rVV10 single point with independent-particle optics (30 atoms, 54 k-points, 156 bands, k·p interpolation between the k-points): 2.4 min on 4 vCPUs (Intel Xeon).", "r²SCAN+rVV10 single point with independent-particle optics (30 atoms, 54 k-points, 1 k-point for the optics, 46 empty bands): 79 s on 4 vCPUs (Intel Xeon).", "Together these used 21 vCPU-minutes."]}}